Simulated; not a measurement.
{"material": "amorphous Ge₄₄Te₅₆", "family": "infrared chalcogenide glasses", "design": {"base": "Ge", "second": "Te", "second_percent": 56, "third": null, "third_percent": 0, "fourth": null, "fourth_percent": 0}, "nominal_atomic_percent": {"Ge": 44.0, "Te": 56.0}, "method": "One cell of this glass, which learned potentials quenched from the melt and DFT then relaxed. One cell's values scatter about the glass's. The melts were cooled under a load, which was chosen to bring six trial glasses near their measured densities. So fast a quench leaves more disorder than a real glass has, and the composition may really crystallise or unmix. The cells were relaxed in r²SCAN+rVV10 at one k-point, without spin, first by VASP and then more tightly by our DFT code, which moved this cell's atoms by up to 0.97 Å. The density, the neighbours, the spectrum and HSE06's levels are our DFT code's, of the cells as it left them. The moduli, the formation energy and any dielectric constant are VASP's, of the cells as VASP had left them. A cell counts as relaxed if no force is over 0.15 eV/Å. A learned potential proposes how the ions follow a strain or a field, and directions in which it slides are pinned. That can leave one cell's modulus a fifth too high. The moduli are Voigt's averages, an upper bound. Neighbours are counted within 0.4 Å of the sum of their covalent radii but not across four-membered rings, and their means are over the atoms. The mean bond length averages each kind of bond's median. The formation energy is from the elements' crystals and molecules, whose runs had their own cutoff and k-meshes, with no correction. The electrons' responses are plain r²SCAN's. The spectrum is our DFT code's, of independent electrons on a 2×2×2 mesh, with the empty bands raised by HSE06's shift. Tauc's line is fitted where α is 100,000 to 400,000 per cm. The index is at 1550 nm, from that spectrum alone. The index leaves out the defects' absorption, below the Tauc gap or under 0.25 eV in r²SCAN. A nearly gapless cell's index can be a fifth from the others'. In plain r²SCAN this cell's gap is 0.56 eV at Γ, but 0.45 eV on the spectrum's mesh, so a gap at Γ overstates its band gap.", "check_against_measurements": {"summary": "Against measurements on chalcogenide films and glasses, this method's mean error, and its root-mean-square error in a change, were: density 3% low and 4% (32 cases, and 1 with no value); Young's modulus 14% low and 20% (32 cases); index 7% high and 11% (18 cases); dielectric constant κ 4% high and 24% (8 cases, and 2 with no value); Tauc gap 22% low and 29% (27 cases). Over amorphous materials of all sorts, they were 1% high and 2% for 50 bond lengths, and 1% high and 13% for 53 coordination numbers. Between like materials the Tauc gap did no better than predicting no change. There were too few cases to judge dielectric constant κ. No formation energy or thermal conductivity was compared. The check didn't have our DFT code's relaxation, spectra and levels, so the errors with those are untested.", "properties": {"density": {"bar": "met", "least_change_taken_as_resolved": "10%"}, "Young's modulus": {"bar": "missed, with an error in a change of 20%, against a bar of 13% and 44% for predicting no change", "least_change_taken_as_resolved": "22%"}, "refractive index": {"bar": "missed, with an error in a change of 11%, against a bar of 3.5% and 22% for predicting no change", "least_change_taken_as_resolved": "13%"}, "mean bond length": {"bar": "missed, with an error in a change of 2.7% among films, against a bar of 2% and 22% for predicting no change", "least_change_taken_as_resolved": "4%"}, "mean coordination number": {"bar": "missed, with an error in a change of 13% (15% among films), against a bar of 10% and 69% for predicting no change", "least_change_taken_as_resolved": "17%"}}, "failed": {"Tauc gap, between like materials": "an error in a change of 29%, against a bar of 9% and 24% for predicting no change"}}, "atoms_in_the_cell": {"Ge": 44, "Te": 56}, "density_g_per_cm3": 5.328, "youngs_modulus_gpa": null, "mean_coordination": 2.88, "mean_bond_length_angstrom": 2.662, "formation_energy_ev_per_atom": 0.071, "refractive_index": 4.409, "tauc_gap_ev": 0.549, "bulk_modulus_gpa": null, "shear_modulus_gpa": null, "hse06_gap_between_levels_at_gamma_ev": 0.804, "failures": ["It gave no response to a field. As VASP had left it, its gap in r²SCAN is under 0.25 eV, which is too narrow for a finite field."], "structure_from_the_learned_potential": {"cubic_cell_side_angstrom": 14.605, "positions_angstrom": {"Ge": [[13.615, 4.553, 3.309], [13.024, 5.985, 11.125], [12.104, 1.875, 3.51], [5.218, 2.95, 0.334], [5.083, 6.463, 3.871], [4.128, 1.688, 4.928], [1.976, 8.302, 12.393], [0.702, 0.424, 5.293], [5.723, 1.87, 12.783], [7.234, 10.499, 11.638], [2.965, 13.903, 5.381], [8.456, 14.306, 13.936], [11.72, 0.1, 7.065], [7.604, 14.429, 6.332], [11.429, 7.888, 4.245], [5.098, 4.376, 10.167], [7.304, 5.241, 13.015], [10.164, 2.136, 8.02], [11.753, 5.435, 7.02], [4.79, 4.802, 7.21], [6.573, 8.023, 10.918], [4.526, 0.549, 9.019], [11.387, 10.133, 1.424], [2.521, 8.036, 9.956], [6.138, 14.086, 13.158], [5.038, 8.849, 7.473], [9.896, 0.647, 2.913], [4.542, 12.711, 0.072], [12.417, 9.58, 12.243], [9.847, 7.13, 7.525], [2.787, 8.379, 6.422], [8.896, 13.374, 9.563], [13.291, 4.133, 0.001], [8.531, 12.373, 0.829], [0.074, 0.348, 9.309], [0.326, 11.489, 13.859], [13.386, 14.59, 12.754], [11.804, 2.826, 10.289], [2.172, 1.713, 1.506], [10.852, 11.627, 12.099], [5.937, 9.461, 1.31], [14.389, 8.44, 1.594], [0.477, 14.447, 1.383], [7.081, 7.834, 4.576]], "Te": [[2.261, 13.564, 9.359], [2.801, 3.924, 0.213], [8.969, 1.788, 0.718], [2.385, 10.047, 4.521], [8.762, 5.991, 5.298], [2.985, 6.002, 5.378], [3.322, 2.459, 7.391], [11.087, 9.291, 6.454], [0.259, 10.33, 11.503], [2.731, 12.956, 2.972], [8.135, 8.359, 2.211], [9.615, 4.499, 9.243], [5.402, 13.127, 6.8], [0.774, 8.547, 8.065], [5.799, 3.989, 3.939], [13.033, 14.022, 4.389], [7.566, 1.72, 8.09], [12.706, 13.25, 9.163], [1.482, 13.783, 13.495], [8.875, 7.01, 12.009], [1.92, 11.837, 6.704], [1.731, 9.968, 0.787], [7.792, 3.012, 11.691], [13.522, 6.412, 5.275], [4.917, 6.149, 12.231], [4.623, 0.785, 1.773], [7.522, 0.902, 3.985], [10.184, 14.421, 11.994], [9.535, 10.733, 9.845], [11.42, 4.899, 1.83], [13.504, 4.588, 8.923], [4.041, 7.716, 1.824], [14.251, 1.874, 7.241], [13.253, 9.874, 3.444], [6.513, 10.131, 5.747], [11.447, 4.442, 12.573], [4.286, 10.022, 9.648], [6.932, 4.812, 0.971], [5.091, 10.099, 13.51], [11.996, 8.09, 10.109], [12.432, 7.999, 14.458], [12.616, 12.18, 0.175], [9.602, 12.839, 6.642], [2.843, 5.514, 9.124], [3.682, 2.289, 11.263], [10.152, 12.566, 2.813], [10.775, 3.285, 5.65], [9.076, 10.384, 13.809], [0.622, 5.991, 12.452], [0.881, 6.181, 2.069], [6.24, 12.023, 2.147], [6.282, 13.032, 10.785], [12.89, 1.409, 0.429], [1.708, 2.619, 3.989], [6.715, 7.053, 8.414], [14.514, 2.003, 11.327]]}}, "structure_relaxed_by_dft": {"cubic_cell_side_angstrom": 14.771, "positions_angstrom": {"Ge": [[13.98, 4.527, 2.977], [13.224, 5.928, 11.161], [12.318, 1.744, 3.775], [5.22, 3.095, 0.163], [5.106, 6.68, 3.84], [3.945, 1.569, 5.188], [1.862, 8.499, 12.485], [0.798, 14.706, 5.186], [5.719, 2.059, 12.729], [7.219, 10.607, 12.213], [3.49, 13.864, 5.563], [8.591, 14.75, 14.191], [11.585, 14.672, 7.389], [7.724, 14.584, 6.536], [11.656, 7.771, 4.186], [5.108, 4.964, 9.926], [7.325, 5.557, 13.06], [10.084, 2.561, 8.368], [12.173, 5.052, 6.799], [4.887, 4.628, 6.552], [7.45, 8.413, 10.788], [4.261, 0.862, 9.344], [11.495, 10.21, 1.557], [2.405, 8.262, 10.023], [6.293, 14.476, 13.303], [5.002, 8.758, 7.414], [10.083, 0.705, 3.036], [4.66, 13.301, 0.264], [12.446, 9.567, 12.416], [10.186, 6.473, 7.069], [2.698, 8.53, 6.453], [9.275, 13.452, 9.812], [13.445, 4.02, 14.642], [8.629, 12.746, 0.876], [0.019, 0.032, 9.449], [0.253, 11.724, 14.04], [13.027, 14.496, 13.0], [11.909, 2.545, 10.569], [2.255, 1.732, 1.518], [11.121, 11.779, 12.32], [5.958, 9.775, 1.418], [14.614, 8.655, 1.661], [0.55, 14.64, 1.323], [7.26, 7.809, 4.506]], "Te": [[2.353, 13.704, 9.616], [2.772, 3.971, 0.215], [9.046, 1.977, 0.968], [2.426, 10.248, 4.553], [8.929, 5.742, 4.873], [2.993, 6.167, 5.373], [2.998, 2.611, 7.517], [10.979, 8.876, 6.598], [0.088, 10.45, 11.719], [3.012, 13.23, 3.055], [8.162, 8.521, 2.124], [9.37, 5.241, 9.208], [5.629, 13.055, 6.911], [0.687, 8.78, 8.064], [5.571, 4.101, 3.973], [12.876, 14.093, 4.949], [7.568, 1.576, 8.434], [12.874, 13.049, 9.184], [1.561, 13.926, 13.661], [9.127, 7.353, 12.716], [1.973, 12.014, 6.755], [1.683, 10.318, 0.867], [7.811, 3.319, 11.773], [13.802, 6.218, 5.142], [5.324, 6.827, 11.915], [4.798, 0.984, 1.801], [7.783, 1.071, 4.28], [10.336, 0.166, 12.18], [9.874, 10.808, 10.119], [11.661, 4.879, 1.741], [13.568, 4.337, 9.019], [4.005, 8.05, 1.906], [0.114, 1.572, 7.328], [13.368, 9.934, 3.621], [6.707, 10.023, 5.845], [11.565, 4.378, 12.607], [4.516, 9.905, 9.677], [6.853, 5.044, 0.778], [5.072, 10.38, 13.775], [12.192, 8.075, 10.228], [12.598, 8.144, 14.746], [12.794, 12.367, 0.473], [9.617, 12.844, 6.898], [2.678, 5.827, 9.174], [3.505, 2.412, 11.445], [10.307, 12.835, 2.835], [10.814, 3.061, 5.712], [9.233, 10.703, 14.07], [0.518, 6.208, 12.696], [1.022, 6.399, 1.952], [6.382, 12.335, 2.259], [6.702, 13.03, 11.098], [13.004, 1.332, 0.43], [1.658, 2.446, 4.041], [6.376, 6.542, 7.847], [14.358, 1.701, 11.474]]}}, "structure_as_vasp_had_left_it": {"cubic_cell_side_angstrom": 14.77, "positions_angstrom": {"Ge": [[13.891, 4.551, 3.068], [13.12, 6.039, 11.23], [12.371, 1.786, 3.596], [5.273, 2.997, 0.305], [5.149, 6.498, 3.861], [3.98, 1.85, 5.054], [1.914, 8.444, 12.454], [0.823, 0.349, 5.422], [5.78, 1.954, 12.869], [7.49, 10.645, 11.881], [3.341, 14.037, 5.386], [8.614, 14.664, 14.173], [11.772, 14.726, 7.115], [7.771, 14.577, 6.511], [11.62, 7.728, 4.236], [5.095, 4.508, 10.312], [7.212, 5.497, 13.204], [10.22, 2.429, 8.294], [12.192, 5.069, 6.815], [4.764, 4.98, 7.285], [6.524, 8.194, 10.959], [4.439, 0.67, 9.193], [11.481, 10.198, 1.515], [2.443, 8.21, 9.974], [6.318, 14.343, 13.277], [5.078, 8.965, 7.509], [10.135, 0.649, 2.989], [4.662, 13.077, 0.133], [12.485, 9.666, 12.414], [10.174, 6.429, 7.115], [2.819, 8.594, 6.456], [9.448, 13.622, 9.711], [13.4, 4.139, 14.677], [8.668, 12.638, 0.849], [14.716, 0.218, 9.369], [0.308, 11.676, 14.033], [12.979, 14.524, 12.983], [11.873, 2.738, 10.584], [2.222, 1.714, 1.474], [11.115, 11.837, 12.404], [6.011, 9.619, 1.3], [14.558, 8.582, 1.644], [0.502, 14.607, 1.33], [7.22, 7.777, 4.537]], "Te": [[2.242, 13.784, 9.528], [2.851, 3.954, 0.212], [9.066, 1.91, 0.929], [2.446, 10.303, 4.551], [8.91, 5.71, 4.922], [3.052, 6.206, 5.421], [3.224, 2.486, 7.52], [10.902, 8.857, 6.642], [0.157, 10.445, 11.686], [2.873, 13.203, 2.931], [8.202, 8.413, 2.153], [9.443, 5.054, 9.21], [5.556, 13.219, 6.815], [0.737, 8.666, 8.009], [5.754, 3.934, 4.15], [13.218, 14.128, 4.59], [7.669, 1.58, 8.412], [12.86, 13.158, 9.083], [1.558, 13.914, 13.664], [8.817, 7.292, 12.362], [1.96, 12.108, 6.682], [1.703, 10.138, 0.794], [7.768, 3.301, 11.839], [13.835, 6.271, 5.197], [4.83, 6.301, 12.335], [4.703, 0.799, 1.802], [7.868, 1.11, 4.277], [10.324, 0.288, 12.145], [9.926, 10.963, 10.122], [11.592, 4.944, 1.786], [13.58, 4.504, 9.092], [4.074, 7.933, 1.925], [14.479, 1.851, 7.342], [13.357, 9.864, 3.637], [6.605, 10.109, 5.679], [11.476, 4.507, 12.695], [4.292, 10.148, 9.703], [6.95, 4.923, 0.946], [5.242, 10.24, 13.644], [12.084, 8.174, 10.265], [12.562, 8.133, 14.669], [12.849, 12.326, 0.472], [9.675, 12.854, 6.821], [2.822, 5.659, 9.218], [3.659, 2.35, 11.372], [10.312, 12.764, 2.842], [10.87, 3.091, 5.637], [9.259, 10.579, 14.084], [0.522, 6.163, 12.629], [0.959, 6.314, 1.945], [6.397, 12.194, 2.175], [6.788, 13.167, 10.95], [13.021, 1.406, 0.42], [1.608, 2.604, 3.999], [6.643, 7.033, 8.332], [14.282, 1.766, 11.486]]}}, "notes_on_the_results": {"why_null": "Values of youngs_modulus_gpa, bulk_modulus_gpa and shear_modulus_gpa that aren't known to be sound are left out."}, "run_times": ["melt and quench on a learned NEP in LAMMPS, and an anneal on PET-MAD-S 1.6, 6 runs (100 atoms): 686 to 1,038 s each on 4 vCPUs (Intel Xeon).", "r²SCAN+rVV10 relaxation in our DFT code, 6 runs (100 atoms): 76 to 229 s each on 8 vCPUs (AMD EPYC).", "r²SCAN optical spectrum and HSE06 levels in our DFT code, 6 runs (100 atoms): 137 to 371 s each on 16 vCPUs (AMD EPYC, Intel Xeon)."]}